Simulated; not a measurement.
{"formula": "Zn5Se4S", "space_group": "R3m", "property": "point defect", "of": {"defect": "Se on Zn's site", "site": ["Zn", "3a", 0, 0, 0.5988]}, "method": {"name": "r²SCAN supercell at one k-point, searched from several starting structures in PBEsol, corrected for its size, and set against HSE06's band edges", "program": "VASP 6.6.1, with our DFT code for the band edges and the permittivity, and pydefect 0.10.1 for the correction", "known_error": "This sort of defect wasn't checked systematically, but donors' levels deeper than 0.1 eV were 0.4 eV from measured ones on average, and anion vacancies' 0.6 eV; formation energies were 0.5 eV off for Schottky and Frenkel pairs, nearly all in halides, and a like calculation of neutral oxygen vacancies was 0.8 eV off."}, "notes": ["The remaining notes are on the crystal's structure and ground state.", "The gap in r²SCAN is typically 20 to 30% too narrow, by our tests."], "caution": "Some of these results are doubtful; see the notes after them.", "values": {"host_band_gap_eV": 2.45, "stable_charges": [2, 1, 0, -2], "transition_levels": [{"charges": "+2/+1", "above_valence_band_eV": 0.2, "below_conduction_band_eV": 2.25}, {"charges": "+1/0", "above_valence_band_eV": 0.6, "below_conduction_band_eV": 1.85}, {"charges": "0/-2", "above_valence_band_eV": 1.79, "below_conduction_band_eV": 0.66}], "formation_energy_with_fermi_level_at_valence_band_top_eV": {"+2": 1.0, "+1": 1.21, "0": 1.81, "-1": 3.75, "-2": 5.39}, "formation_energy_with_fermi_level_in_mid_gap_eV": 1.81, "growth_for_these_energies": {"favours_the_defect": "most", "chemical_potentials_from_elements_at_0_K_eV": {"Se": 0.0, "Zn": -1.7}, "in_equilibrium_with": ["the phases into which the crystal would decompose, in its place", "elemental Se", "solid ZnS from the Materials Project"]}, "opposite_growth": {"chemical_potentials_from_elements_at_0_K_eV": {"Se": -1.7, "Zn": 0.0}, "in_equilibrium_with": ["the phases into which the crystal would decompose, in its place", "elemental Zn", "solid ZnS from the Materials Project"], "adds_to_formation_energy_eV": 3.4}, "unpaired_electrons": {"+2": 0, "+1": 1, "0": 0, "-2": 0}, "capture_of_a_carrier": {"charge_before": -2, "captures": "hole", "zero_phonon_line_eV": 1.64, "relaxation_energy_eV": 0.75, "mean_phonon_energy_meV": null, "huang_rhys_factor": null, "classical_barrier_to_nonradiative_capture_eV": null, "emission_peak_if_radiative_eV": 0.89, "emission_width_at_300_K_eV": 0.47}}, "structure": {"cell": {"a": 3.967, "c": 48.6}, "sites": [["Zn", "3a", 0, 0, 0], ["Zn", "3a", 0, 0, 0.1978], ["Zn", "3a", 0, 0, 0.3956], ["Zn", "3a", 0, 0, 0.5988], ["Zn", "3a", 0, 0, 0.7968], ["Se", "3a", 0, 0, 0.1474], ["Se", "3a", 0, 0, 0.5484], ["Se", "3a", 0, 0, 0.7464], ["Se", "3a", 0, 0, 0.9495], ["S", "3a", 0, 0, 0.3476]], "relaxed_in": "r²SCAN", "starting_structure": "a calculated one from the Materials Project"}, "ground_state": {"method": "r²SCAN", "program": "our DFT code", "energy_above_hull_meV_per_atom": 8, "magnetic_order": "none"}, "repeats": [{"of": "the study of a defect", "report": ["Where the record gives no value, any figure that this repeat has for it isn't a value either.", "With r²SCAN, our DFT code recomputed the charge states that are stable or nearly so, on VASP's structures, with its own PAW files and elemental energies. The conditions of growth, the permittivity and HSE06's shift of the band edges weren't recomputed. Our DFT code's orbitals weren't examined, so VASP's runs decide which states count, and which of them move with a band edge. VASP's values are in brackets. Counting from the valence-band top, it has (+2/+1) at 0.21 eV (0.20 eV); (+1/0) at 0.61 eV (0.60 eV); (0/−2) at 1.80 eV (1.79 eV). The defect's formation energy in mid-gap is 1.84 eV (1.81 eV), and its emission peaks at 0.90 eV (0.89 eV). The band is 0.47 eV wide (0.47 eV) at 300 K, but that keeps the phonons' energy from VASP's forces. The light is that of the transition that was picked from VASP's levels, and its relaxation is 0.76 eV (0.75 eV).", "The repeat doesn't remove any doubt that the notes give."], "run_times": {"this_calculation": ["Our DFT code, r²SCAN single point, 7 runs (70 atoms, 1 k-point): from 48 s to 2.0 min (spin-polarised, charged cell) on 4 vCPUs (AMD EPYC), summing to 9.4 min.", "pydefect, finite-size charge corrections, 5 runs: 2 to 3 s each on 4 vCPUs (AMD EPYC), summing to 13 s.", "Our DFT code, r²SCAN single point with band energies (10 atoms, 100 k-points, bands at 26 k-points): 17 s on 4 vCPUs (AMD EPYC).", "Together these used 40 vCPU-minutes."]}}], "notes_on_the_results": {"notes": ["Charges from +4 to −2 were calculated, in a supercell of 70 atoms whose images lie 10.5 Å apart. There, at one mean-value k-point, away from Γ, VASP relaxed 27 defect structures with PBEsol, and then, with r²SCAN, the best at each charge that the defect held. A relaxation stops, often at its first step in the second functional, once it is predicted to gain under 4 meV more in the first or 8 meV in the second, and that gain is counted. One that runs out of steps may have up to 50 meV left. The size correction (after Kumagai and Oba) uses a static permittivity of 9.3 to 9.4 by axis. Of three sites it is on the one that is lowest at a charge of +4, by 0.30 and 0.51 eV in PBEsol. Its other charges were started only there, and on another site its levels may differ. Of the five sites that Zn has, only three were calculated.", "Aligned by the mean electrostatic potential, HSE06's valence-band top lies 0.34 eV below r²SCAN's, and its conduction-band bottom 0.22 eV above r²SCAN's, whose gap is 1.89 eV with the supercell's settings. Unless it is said below, a deep level stays put while those edges move, so its depth changes by that edge's shift.", "The level (0/−2) takes more than one electron at once (negative U), and there the charge −1 lies 0.15 eV higher.", "At a charge of +2, it has 4 Se at 2.54 to 2.61 Å, where Zn had 4 Se at 2.44 Å. At a charge of +1, with one unpaired electron and 79% of the atoms' spin on two Se, it has 4 Se at 2.53 to 3.01 Å, where Zn had 4 Se at 2.44 Å, and lies 0.5 Å off the site. At a charge of 0, it has 3 Se at 2.53 to 2.56 Å, where Zn had 4 Se at 2.44 Å (of which 1 Se is now 3.36 Å away), and lies 0.9 Å off the site. At a charge of −2, it has 2 Zn at 2.42 Å and 1 Se at 2.48 Å, where Zn had 4 Se at 2.44 Å (of which 3 Se are now 3.34 to 3.67 Å away), and lies 2.0 Å off the site, and one Se atom has moved 1.9 Å away from the defect's site.", "These energies put the crystal 8 meV per atom above its competing phases of other formulas, which is within the functional's error, so it is taken as level with them, which narrows the chemical potentials' range or fixes them.", "At a charge of −2 the defect can capture a hole from the valence-band top, which frees 1.64 eV. The atoms then rearrange, by 23.1 amu^½ Å in mass-weighted distance, and give 0.75 eV to phonons, so the emission peaks at 0.89 eV. Of that relaxation, 0.07 eV is the correction for the cell's size, mostly for the ions' polarisation beyond it. The motion and its forces are only those within the cell. An atom moves by 1.5 Å or more, so that distance is too long if a like site lies nearer. By the forces that set off that motion, the phonons' mean energy is 11 meV, and so the Huang–Rhys factor is 70. That makes the band 0.21 eV wide at half its height in the cold, and 0.47 eV at 300 K. The two states' parabolas cross 0.26 eV up, which is the classical barrier to capture without light. Any error in HSE06's gap passes into these energies. This capture is at the level (−1/−2), 1.64 eV above the valence-band top and 0.81 eV below the conduction-band bottom. That isn't among the levels above, since the state at a charge of −1 misses being stable by 0.15 eV where it comes nearest. In that state, with one unpaired electron and 57% of the atoms' spin on one Se, it has 3 Se at 2.50 to 2.98 Å, where Zn had 4 Se at 2.44 Å (of which 1 Se is now 3.40 Å away), and lies 1.1 Å off the site. One pair of parabolas doesn't describe so long a move, so the phonons' energy, the Huang–Rhys factor and the barrier can't be trusted. In our tests in GaN, this method's emission peaks were 0.15 to 0.9 eV too low.", "That near the valence-band top, and at so high a charge, (+2/+1) may not lie in the gap at all, given the error of the correction for the cell's size.", "The level (+2/+1) lies inside r²SCAN's own valence band, and would leave the gap if it moved with that edge to HSE06's. At a charge of −2 it has moved so far that it is really an interstitial beside a vacancy. Only the nearest neighbours are listed, so longer bonds may be left out. HSE06 often makes so wide a gap too narrow, by a few tenths of an eV or, in the widest, by over 2 eV, so levels may lie further from one edge or both than is given, and one just inside the true gap may be missed. The edges' error also passes into the formation energies of charged states, and of those with a shallow or localised carrier."]}, "run_times": {"this_property": ["Our DFT code, r²SCAN single point (10 atoms, 49 k-points): 9 s on 4 vCPUs (AMD EPYC).", "Our DFT code, HSE06 single point (10 atoms, 49 k-points): 25 s on 16 vCPUs (AMD EPYC).", "Our DFT code, r²SCAN single point with band energies (10 atoms, 100 k-points, bands at 4 k-points): 13 s on 4 vCPUs (AMD EPYC).", "Our DFT code, r²SCAN DFPT Γ-point phonons, permittivity and Born charges with their ground state (10 atoms, 100 k-points, further k-points of its own for the field's response): 76 s on 16 vCPUs (AMD EPYC).", "pydefect, finite-size charge corrections, 27 runs: 2 to 5 s each on 4 vCPUs (AMD EPYC), summing to 88 s.", "Its runs, timed or not, include those on the perfect crystal, and any on an element, but not those behind its hull of competing phases."]}}